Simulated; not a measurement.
{"reaction": "BiH2(nPr) → BiH + C3H8", "what": "Reductive elimination of H–nPr from dihydrido(propyl)bismuth, in the gas", "ligands": {"nPr": "propyl"}, "about": "Each species is calculated as one uncharged molecule in vacuum, in its lowest form found, whatever its form in a real solid, liquid or vapour. Molecules are chosen to fill series, and some have never been made.", "series": ["Reductive elimination of H–nPr from MH2(nPr), in the gas", "Reductive elimination of H–X from BiH2X, in the gas"], "method": {"program": "The DFT code, in Gaussian basis sets, with all electrons and scalar relativity (X2C).", "structures": "Shapes, conformers and spins were searched with the learned potential OrbMol-v2. The lowest few of each spin were then relaxed in PBE0-D3(BJ), which also gave the harmonic vibrations. That used x2c-TZVPPall on C and H, and the energies' basis on other atoms.", "energies": "Single points on those structures, each with a search for lower electronic states, in x2c-TZVPPall (quadruple zeta from K on) with added diffuse functions, and with no counterpoise correction. Open shells are unrestricted, and so is a singlet where that lowers it. Each species has the spin that is lowest in ωB97M-V, which is the main method. ωB97M(2) is a double hybrid.", "CCSD(T)": "On restricted Hartree–Fock orbitals, in x2c-TZVPPall, plus MP2's change on going to x2c-QZVPPall with added diffuse functions. Hf to Hg instead have cc-pwCVTZ-PP and cc-pwCVQZ-PP, with core potentials. The valence is correlated, with any shells just under it, and the rest is frozen. It isn't extrapolated to a complete basis.", "thermal_terms": "An ideal gas at 1 bar, of rigid rotors with PBE0-D3(BJ)'s unscaled harmonic vibrations. The entropy of modes under about 100 cm⁻¹ is damped by Grimme's formula. Only one conformer counts, so entropies and free energies of floppy molecules are rough. All the methods share these terms, and the spin–orbit shift.", "charges_and_bond_orders": "Intrinsic charges and spin populations come from the DFT code's own form of intrinsic atomic orbitals, and bond orders are Wiberg–Mayer indices in similar orbitals.", "spin_orbit_coupling": "Its shift is that of self-consistent two-component PBE0, in a triple-zeta basis with spin–orbit core potentials on heavy atoms. A light degenerate radical has its first-order lowering instead, and a free F, Cl or Br atom has its hydride's shift plus that lowering (an atom's from the DFT code's built-in PBE atom)."}, "check_against_measurements": "This reaction counts as unchecked, as the check had too few cases like it. On 16 measured enthalpies of reductive elimination (of H2, CH4, SiH4 or a halogen, mostly from groups 13 and 14), ωB97M-V is off by a mean of 11 kJ/mol (3.7%), and passes the marks that were set beforehand.", "check_of_the_search": "Of 139 random reactions that were searched again, with 2.5 times the effort and other random starts, 0 of 263 species and 2 of 32 saddles came out over 4 kJ/mol lower. The largest fall in a barrier was 41 kJ/mol (13%). The reaction enthalpies moved by a mean of 0.1 kJ/mol (0.04%). That leaves out 1 whose repeat hadn't ended.", "doubts": ["BiH has a degenerate ground state, whose spin–orbit lowering (about 30 kJ/mol to first order) is treated only roughly, and may be missed in part or wholly. Every method shares that error."], "products_less_reactants": {"enthalpy_at_298_K_kJ_per_mol": {"ωB97M-V": -25.8, "PBE0-D3(BJ)": -18.8, "r²SCAN-D4": -26.2, "ωB97M(2)": -21.9, "CCSD(T)": -21.7}, "agreement": "The 5 values agree on its sign. They span 7 kJ/mol, or 29% of ωB97M-V's.", "its_parts_kJ_per_mol": {"ωB97M-V electronic energy": 10.6, "spin–orbit shift": -43.3, "PBE0-D3(BJ) zero-point energy": 4.6, "heating to 298 K": 2.3}, "PBE0-D3(BJ)_entropy_at_298_K_J_per_mol_K": 128, "ωB97M-V_Gibbs_energy_at_1_bar_kJ_per_mol": {"298 K": -64, "500 K": -91, "700 K": -116}, "D3(BJ)_dispersion's_part_of_PBE0's_value_kJ_per_mol": 9.8}, "barrier": {"path": "One step, in the reactant's spin, in which a hydrogen moves from the centre to the ligand, which leaves. No other mechanism was searched, and one may be faster. No saddle in the product's spin was searched, nor the crossing to it, so the real rate may be higher or lower by powers of ten.", "search": "It's the lowest found in 24 tries with the learned potential OrbMol-v2, refined in PBE0-D3(BJ). Only the potential's own saddle, which lies close by, was followed downhill to both sides.", "check_against_measurements": "This reaction counts as unchecked, as the check had too few cases like it. A check on 9 measured activation energies (of β-hydride elimination from alkyls of B, Al and Ga, and of the decay of SiH4, Si2H6 and GeH4) missed its marks, as only 5 gave a saddle in PBE0. With ωB97M-V added for such saddles, 9 of the same cases give one, and ωB97M-V is off by a mean of 10 kJ/mol (6.3%), and most on Si2H6, whose saddle lies under its products. Its changes between like molecules are 83% off, and too few are clear for a verdict.", "notes": ["The saddle is a singlet, and leads to products of that spin or to their complex. Reaching the triplet product needs a change of spin, and a saddle in that spin may lie lower."], "from_the_separate_reactants_to_the_saddle_without_tunnelling": {"enthalpy_at_298_K_kJ_per_mol": {"ωB97M-V": 147.8, "PBE0-D3(BJ)": 141.5, "r²SCAN-D4": 140.0, "ωB97M(2)": 148.1, "CCSD(T)": 146.0}, "agreement": "The 5 values agree on its sign. They span 8 kJ/mol, or 5% of ωB97M-V's.", "its_parts_kJ_per_mol": {"ωB97M-V electronic energy": 163.8, "spin–orbit shift": -12.0, "PBE0-D3(BJ) zero-point energy": -3.5, "heating to 298 K": -0.5}, "PBE0-D3(BJ)_entropy_at_298_K_J_per_mol_K": 4, "ωB97M-V_Gibbs_energy_at_1_bar_kJ_per_mol": {"298 K": 146, "500 K": 146, "700 K": 145}, "D3(BJ)_dispersion's_part_of_PBE0's_value_kJ_per_mol": -1.7}, "saddle_in_PBE0-D3(BJ)": {"imaginary_wavenumber_cm⁻¹": 1220, "breaking": [{"bond": "Bi–H", "length_Å": 1.822, "order": 0.67}, {"bond": "Bi–C", "length_Å": 2.544, "order": 0.69}], "forming": [{"bond": "C–H", "length_Å": 1.552, "order": 0.3}], "moving_hydrogen's_intrinsic_charge_e": 0.07, "centre's_intrinsic_charge_e": 0.06, "atoms_Å": "Bi 0.000 0.000 0.000; H 1.719 0.259 0.428; H 0.404 0.705 -1.631; C 2.308 -2.454 -1.462; C 2.161 -1.193 -2.288; C 0.763 -0.625 -2.345; H 2.072 -2.267 -0.412; H 3.327 -2.837 -1.517; H 1.635 -3.237 -1.820; H 2.464 -1.408 -3.321; H 2.853 -0.425 -1.930; H -0.019 -1.370 -2.485; H 0.671 0.098 -3.160"}}, "rates": {"method": "Transition-state theory for this one path, with no tunnelling or recrossing. It's capped where the step or its reverse would outrun the collisions of hard spheres 5 Å across. No saddle in the product's spin was searched, nor the crossing to it, so the real rate may be higher or lower by powers of ten. It's the forward rate alone, in the high-pressure limit, so a small molecule at a reactor's pressure can be far slower, and a surface far faster. The rates aren't checked against measurements, and an error of 10 kJ/mol changes one 8-fold at 300 °C. The methods share their entropies, whose error can be tenfold too, and isn't in the spread.", "200 °C": {"log10_of_the_rate_per_s": {"ωB97M-V": -3.1, "PBE0-D3(BJ)": -2.4, "r²SCAN-D4": -2.2, "ωB97M(2)": -3.1, "CCSD(T)": -2.9}, "spread_across_methods_in_powers_of_ten": 0.9, "in_ωB97M-V": {"set_by": "the saddle", "ΔH_kJ_per_mol": 147, "log10_of_the_prefactor_of_exp(−ΔH/RT)_per_s": 13.1}}, "300 °C": {"log10_of_the_rate_per_s": {"ωB97M-V": -0.2, "PBE0-D3(BJ)": 0.4, "r²SCAN-D4": 0.5, "ωB97M(2)": -0.2, "CCSD(T)": 0.0}, "spread_across_methods_in_powers_of_ten": 0.7, "in_ωB97M-V": {"set_by": "the saddle", "ΔH_kJ_per_mol": 146, "log10_of_the_prefactor_of_exp(−ΔH/RT)_per_s": 13.1}}, "400 °C": {"log10_of_the_rate_per_s": {"ωB97M-V": 1.9, "PBE0-D3(BJ)": 2.4, "r²SCAN-D4": 2.5, "ωB97M(2)": 1.8, "CCSD(T)": 2.0}, "spread_across_methods_in_powers_of_ten": 0.6, "in_ωB97M-V": {"set_by": "the saddle", "ΔH_kJ_per_mol": 146, "log10_of_the_prefactor_of_exp(−ΔH/RT)_per_s": 13.2}}}, "species": [{"species": "BiH2(nPr)", "name": "dihydrido(propyl)bismuth", "formula": "C3H9Bi", "spin": "singlet", "starts_relaxed": {"by the learned potential": 32, "by DFT, until clearly higher": 3}, "in_PBE0-D3(BJ)": {"bonds_to_the_centre": [{"ligand": "H", "count": 2, "distances_Å": {"Bi–H": 1.79}, "bond_order": 0.97, "relaxed_force_constant_N_per_m": 194, "ligand's_intrinsic_charge_e": -0.11}, {"ligand": "nPr", "count": 1, "distances_Å": {"Bi–C": 2.261}, "bond_order": 0.95, "relaxed_force_constant_N_per_m": 173, "ligand's_intrinsic_charge_e": -0.18}], "angles_degrees": {"C–Bi–H": [92], "H–Bi–H": [90]}, "centre's_charge_e": {"intrinsic": 0.41, "Bader": 0.85}, "dipole_moment_D": 0.91, "highest_filled_level_eV": -6.94, "orbital_gap_eV": 6.41, "zero_point_energy_kJ_per_mol": 277.8, "entropy_at_298_K_J_per_mol_K": 354, "strongest_harmonic_infrared_bands_[cm⁻¹,km/mol]": [[1812, 474], [3039, 36], [3058, 30], [3115, 34], [3120, 48]], "atoms_Å": "Bi 0.000 0.000 0.000; H 1.670 0.303 -0.568; H -0.059 -1.511 -0.958; C 2.272 -2.801 2.874; C 1.820 -2.112 1.595; C 0.729 -1.089 1.843; H 2.667 -2.077 3.591; H 3.055 -3.536 2.676; H 1.440 -3.321 3.355; H 1.463 -2.860 0.880; H 2.676 -1.627 1.117; H 1.064 -0.307 2.530; H -0.159 -1.550 2.282"}}, {"species": "BiH", "name": "bismuth monohydride", "formula": "HBi", "spin": "triplet", "⟨S²⟩_in_ωB97M-V": 2.005, "spins_tried": ["singlet", "triplet"], "starts_relaxed": {"by the learned potential": 18, "by DFT, until clearly higher": 2}, "in_PBE0-D3(BJ)": {"bonds_to_the_centre": [{"ligand": "H", "count": 1, "distances_Å": {"Bi–H": 1.792}, "bond_order": 0.99, "relaxed_force_constant_N_per_m": 194, "ligand's_intrinsic_charge_e": -0.09}], "centre's_charge_e": {"intrinsic": 0.09, "Bader": 0.29}, "centre's_intrinsic_spin_population": 2.06, "dipole_moment_D": 0.66, "highest_filled_level_eV": -6.15, "orbital_gap_eV": 3.42, "zero_point_energy_kJ_per_mol": 10.8, "entropy_at_298_K_J_per_mol_K": 214, "strongest_harmonic_infrared_bands_[cm⁻¹,km/mol]": [[1811, 232]], "atoms_Å": "Bi 0.000 0.000 0.000; H -0.210 0.771 1.604"}}, {"species": "C3H8", "name": "propane", "formula": "C3H8", "smiles": "CCC", "spin": "singlet"}], "run_times": ["search over shapes, conformers and spins, with the learned potential OrbMol-v2, 3 runs (2 to 13 atoms): 14 to 42 s each on 4 vCPUs (AMD EPYC, Intel Xeon).", "PBE0-D3(BJ) relaxations and vibrations, in the DFT code (13 atoms): 221 s on 8 vCPUs (AMD EPYC).", "single points in four functionals, with PBE0's charges and bond orders, in the DFT code, 2 runs (13 atoms): 88 to 146 s each on 8 vCPUs (AMD EPYC).", "PBE0-D3(BJ) relaxations and vibrations, in the DFT code, 2 runs (2 to 11 atoms): 12 to 52 s each on 4 vCPUs (AMD EPYC).", "single points in four functionals, with PBE0's charges and bond orders, in the DFT code, 2 runs (2 to 11 atoms): 19 to 34 s each on 4 vCPUs (AMD EPYC).", "PBE0 single points without and with spin–orbit coupling, in the DFT code, 4 runs (2 to 13 atoms): 5 to 16 s each on 4 vCPUs (AMD EPYC).", "CCSD(T) in a triple-zeta basis, and MP2 in a quadruple-zeta one, in the DFT code, 2 runs (13 atoms): 48 to 52 s each on 16 vCPUs (AMD EPYC).", "CCSD(T) in a triple-zeta basis, and MP2 in a quadruple-zeta one, in the DFT code (2 atoms): 8 s on 4 vCPUs (AMD EPYC).", "CCSD(T) in a triple-zeta basis, and MP2 in a quadruple-zeta one, in the DFT code (11 atoms): 12 s on 8 vCPUs (AMD EPYC).", "search for the saddle point, with the learned potential OrbMol-v2 (13 atoms): 189 s on 4 vCPUs (AMD EPYC).", "PBE0-D3(BJ) saddle search and vibrations, in the DFT code (13 atoms): 126 s on 8 vCPUs (AMD EPYC)."]}